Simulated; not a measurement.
{"formula": "Sr2RuNbO6", "space_group": "I4/m", "property": "magnetic ground state among collinear orders", "method": {"name": "r²SCAN", "program": "dft", "known_error": "On oxides and halides that come out as metals without a U in our tests, it told rightly whether a magnet has a net moment or is an antiferromagnet in 25 of 44, and gave moments to 32 of 38 that have no magnetic order. Its competing phases and elements may have used one too. Put on one zero, their energies agreed within 0.13 meV per atom in nine of ten, but about one magnetic run in fifty ended in another state."}, "notes": ["The moments are spins alone, and a site's is that within a sphere whose radius is about 0.4 of its atom's shortest bond. That holds only a third to three quarters of a 4d or 5d ion's spin.", "A label such as O2 counts that element's sites, in the structure's order.", "Without a U, r²SCAN can turn an insulating oxide or halide with moments into a metal.", "r²SCAN can give a metal moments that are too large, or that the real one lacks, and can choose the wrong order."], "caution": "Some of these results are doubtful; see the notes after them.", "structure": {"cell": {"a": 5.59, "c": 8.038}, "sites": [["Sr", "4d", 0, 0.5, 0.25], ["Ru", "2a", 0, 0, 0], ["Nb", "2b", 0, 0, 0.5], ["O", "4e", 0, 0, 0.2535], ["O", "8h", 0.2185, 0.2851, 0]], "relaxed_in": "r²SCAN", "starting_structure": "a calculated one, made by putting other elements into a structure from the Materials Project or the Crystallography Open Database and relaxing it with the learned potential PET-OMat"}, "values": {"magnetic_order": "ferromagnetic", "kind_of_order_is_decided_in_this_method": true, "net_moment_μB_per_formula_unit": 1.0, "magnetisation_T": 0.093, "site_moments_μB": {"Ru": 0.63, "Nb": -0.05, "O2": 0.05}, "spin_polarisation_at_fermi_level_percent": -100, "whole_band_gap_of_the_insulating_spin_eV": 1.63, "list_of_orders": [{"order": "parallel spins", "energy_meV_per_magnetic_atom": 0}, {"order": "spins opposed in 1/4 of the Ru–Ru pairs at 5.60 Å and 1/4 at 5.63 Å", "energy_meV_per_magnetic_atom": 22}, {"order": "spins opposed in half of the Ru–Ru pairs at 5.60 Å and half at 5.63 Å", "energy_meV_per_magnetic_atom": 46}, {"order": "spins opposed in none of the Ru–Ru pairs at 5.60 Å and all at 5.63 Å (0.4 μB on Ru)", "energy_meV_per_magnetic_atom": 68}, {"order": "spins opposed in all of the Ru–Ru pairs at 5.60 Å and half at 5.63 Å (0.4 μB on Ru)", "energy_meV_per_magnetic_atom": 93}]}, "ground_state": {"method": "r²SCAN", "program": "dft", "energy_above_hull_meV_per_atom": 7}, "notes_on_the_results": {"notes": ["By their coarse meshes of k-points, the list's energies can be several meV off.", "The polarisation is averaged over about 0.1 eV, and is negative since it favours the minority spin.", "This is the lowest state found from 13 collinear starts. The list's distances and energies, per Ru, are from rougher runs with fewer k-points, on the structure relaxed from parallel spins. With the two compared states relaxed and with the full k-points, the best other state of short period lies 40 meV per Ru higher. An order that turns over less often, as with two layers up and two down, lies closer to parallel spins, at +21 meV per Ru with the full k-points, but isn't counted as the best other state. The list leaves out the state without moments, which lies at +120.", "The Ru ions lie on a symmetry axis and, by a rough count from the net moment, may have their d level partly filled. Uniform strains that split it led to no clearly lower state, but no run started from a Jahn–Teller distortion that alternates from ion to ion. So r²SCAN could have missed a gap that needs such a distortion, or an order of the orbitals or charges.", "It is a half-metal, with its gap in the majority spin.", "The ground state leaves out spin–orbit coupling, which is strong on Ru, and can change or remove the moments, and with them the order and any gap."]}}